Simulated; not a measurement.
{"formula": "Sr2Au4In3", "space_group": "Cmce", "property": "optical response and colour of a metal", "method": {"name": "r²SCAN", "program": "dft", "known_error": "In our tests on 21 metals, its reflectance near 633 nm missed the measured one by 4 percentage points in the median, but by 19 to 28 in copper, TiN and AuAl₂, and in an earlier test by 38 in VN."}, "notes": ["The spectrum is that of independent particles, without local fields or spin–orbit coupling. The free electrons' damping isn't calculated, but taken as 0.1 eV. The transitions between bands are smeared by 0.1 eV, and their lifetimes, which would smooth peaks and dips, are left out.", "A reflectance is a flat surface's at normal incidence, and the colour is that of its mirror reflection in daylight. They and ε are means over polarisations. The film is free-standing and has that mean ε, and the sunlight is AM1.5G. The sphere is far smaller than the wavelength, and a value for a range is a mean over photon energy.", "r²SCAN puts the filled d bands of Au too high, so any transitions from them begin too low, in a true metal by some tenths of an eV.", "The lowest plasmon is taken as the first energy at which ε₁ rises through zero with an ε₂ under 2, or under 5 if that zero is sharp. The strongest peak of energy loss can lie far higher. Over 8 eV ε₁ often grazes zero, so the plasmon can be many eV wide, and another zero could have counted. Its energy hasn't been tested against measurement."], "values": {"unscreened_plasma_energy_of_free_electrons_eV": 3.85, "least_unscreened_plasma_energy_over_polarisations_eV": 3.63, "polarisation_of_plasmon_and_onset": "along c", "lowest_plasmon_eV": 9.26, "interband_onset_eV": null, "reflectance_percent": {"450 nm": 72, "550 nm": 75, "633 nm": 76, "650 nm": 76}, "permittivity_at_633_nm": {"ε1": -18, "ε2": 16}, "interband_ε2": {"0.5 eV": 131, "0.75 eV": 86, "1 eV": 49, "1.25 eV": 39, "1.5 eV": 29, "2 eV": 15, "3 eV": 5.2, "5 eV": 4.5}, "plasmonic_quality_−ε1/ε2_at_633_nm": 1.1, "colour_CIELAB": {"L*": 89, "a*": 0, "b*": 3, "C*": 3}, "sunlight_absorbed_by_an_opaque_piece_percent": 25, "daylight_through_a_10_nm_film_percent": 28, "width_of_hyperbolic_range_eV": 0.0, "absorption_of_a_small_sphere_in_water_um2_per_um3": {"400 to 700 nm": 19, "700 to 1350 nm": 3.1}, "mean_interband_ε2_from_800_to_2500_nm": 62}, "structure": {"cell": {"a": 6.362, "b": 16.652, "c": 8.221}, "sites": [["Sr", "8f", 0, 0.1082, 0.4122], ["Au", "8e", 0.25, 0.4472, 0.25], ["Au", "8f", 0, 0.1813, 0.0368], ["In", "4a", 0, 0, 0], ["In", "8e", 0.25, 0.2784, 0.25]], "relaxed_in": "r²SCAN", "starting_structure": "a calculated one from the Alexandria database"}, "ground_state": {"method": "r²SCAN", "program": "dft", "energy_above_hull_meV_per_atom": 53, "magnetic_order": "none"}, "notes_on_the_results": {"notes": ["The free electrons' plasma energy is 3.85 eV (3.6 along a, 3.7 along b and 4.2 along c). The plasmon is given for light polarised along c, where the crystal conducts best. That polarisation's ε₁ first rises through zero at 4.46 eV, but with an ε₂ of 3.7 that is too damped to count as a plasmon. With such a loss a zero counts only if its width is under a fifth of its energy, and this one's width is more than that energy. The lowest zero that is sharp, or has little loss, is the plasmon at 9.26 eV.", "Up to 8 eV, the mean ε₂ of the transitions between bands has a local peak of 4.5 at 5.0 eV. For light polarised along c, the ε₂ of the transitions between bands is already over 1 at 0.3 eV, the lowest energy that is looked at, so no onset is given. A clear window, in which it stays under 1 just above the plasmon, is looked for only where the plasmon lies under 5 eV.", "At 633 nm, depending on the polarisation, it reflects 77% along a, 73% along b and 78% along c, a contrast of 5 points.", "Between 0.5 and 5 eV, a small sphere of it in water absorbs with its most prominent peak at 3.68 eV, where its cross-section for each volume is 107 μm² per μm³ and ε is −3.2 + 2.8i for the polarisation that absorbs most. The sphere's plasmon needs ε₁ near −3.5 and a small ε₂.", "From 4.47 eV to 4.88 eV, ε₁ is negative for one polarisation and positive for another. But to count as hyperbolic it has to be larger in size than ε₂ in both, and no such range is 0.05 eV wide. Within that stretch it comes nearest at 4.78 eV, where ε is −1.1 + 3.6i along a, −0.72 + 5.0i along b and 0.07 + 4.4i along c."]}, "run_times": {"this_property": ["r²SCAN single point with independent-particle optics (18 atoms, 160 k-points, 80-point k-mesh for the optics, 278 bands, k·p interpolation between the k-points): 1.8 min on 16 vCPUs (Intel Xeon)."]}}